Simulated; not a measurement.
{"material": "amorphous B₄₈C₁₈H₁₈Si₁₆ at 1.914 g/cm³", "family": "covalent amorphous films", "design": {"base": "B", "second": "H", "second_percent": 18, "third": "Si", "third_percent": 16, "fourth": "C", "fourth_percent": 18, "packing": 81}, "nominal_atomic_percent": {"B": 48.0, "C": 18.0, "H": 18.0, "Si": 16.0}, "method": "One cell of this glass, which learned potentials quenched from the melt and DFT then relaxed. One cell's values scatter about the glass's. Springs hindered gas molecules from forming while it was hot, and where there is Si they also hinder any O from bonding to C or H. The density is an input. So fast a quench leaves far more dangling bonds than a real film has, and the composition may really crystallise or unmix. VASP then calculated the cells in r²SCAN+rVV10 at one k-point, without spin. A cell counts as relaxed if no force is over 0.15 eV/Å. A learned potential proposes how the ions follow a strain or a field, and directions in which it slides are pinned. That can leave one cell's modulus a fifth too high. The moduli are Voigt's averages, an upper bound. Neighbours are counted within 0.4 Å of the sum of their covalent radii but not across four-membered rings, and their means are over the atoms other than hydrogen. The mean bond length averages each kind of bond's median, and leaves out bonds to hydrogen. The formation energy is from the elements' crystals and molecules, whose runs had their own cutoff and k-meshes, with no correction. The electrons' responses are plain r²SCAN's. The spectrum is of independent electrons on a finer mesh, with the empty bands raised by HSE06's shift. The index is at 633 nm, from ε∞ in a finite field, with that spectrum's dispersion. A defect's absorption can pull a cell's index below √ε∞.", "check_against_measurements": {"summary": "Against measurements on deposited films, at their measured densities, this method's mean error, and its root-mean-square error in a change, were: Young's modulus 15% high and 31% (9 cases, and 4 with no value); index 31% high and 76% (10 cases, and 7 with no value); dielectric constant κ 4% low and 23% (13 cases, and 1 with no value). Over amorphous materials of all sorts, they were 1% high and 2% for 50 bond lengths, and 1% high and 13% for 53 coordination numbers. The index did no better than predicting no change. No formation energy or thermal conductivity was compared.", "properties": {"Young's modulus": {"bar": "missed, with an error in a change of 31%, against a bar of 22% and 143% for predicting no change", "least_change_taken_as_resolved": "37%"}, "dielectric constant κ": {"bar": "missed, with an error in a change of 23%, against a bar of 15% and 40% for predicting no change", "least_change_taken_as_resolved": "27%"}, "mean bond length": {"bar": "missed, with an error in a change of 2.7% among films, against a bar of 2% and 22% for predicting no change", "least_change_taken_as_resolved": "4%"}, "mean coordination number": {"bar": "missed, with an error in a change of 13% (15% among films), against a bar of 10% and 69% for predicting no change", "least_change_taken_as_resolved": "17%"}}, "failed": {"refractive index": "an error in a change of 76%, against a bar of 3.5% and 18% for predicting no change"}}, "atoms_in_the_cell": {"B": 55, "C": 21, "H": 21, "Si": 19}, "density_g_per_cm3": 1.914, "youngs_modulus_gpa": 124.667, "mean_coordination": 4.663, "mean_bond_length_angstrom": 1.821, "formation_energy_ev_per_atom": 0.21, "pressure_gpa": -0.924, "bulk_modulus_gpa": 77.783, "shear_modulus_gpa": 50.559, "failures": [], "structure_from_the_learned_potential": {"cubic_cell_side_angstrom": 10.673, "positions_angstrom": {"B": [[3.008, 8.721, 6.001], [8.4, 9.24, 6.041], [4.702, 6.22, 2.958], [1.056, 3.167, 10.496], [0.477, 6.075, 2.438], [9.968, 7.329, 4.714], [0.941, 2.793, 7.626], [9.98, 7.006, 10.41], [9.538, 5.29, 2.703], [8.705, 0.213, 6.655], [5.928, 3.673, 7.214], [7.414, 8.084, 7.213], [9.838, 2.904, 7.74], [6.282, 6.084, 8.578], [9.364, 4.026, 9.097], [8.561, 6.772, 9.509], [0.085, 5.807, 5.135], [6.137, 1.491, 5.51], [9.419, 9.23, 8.962], [2.506, 10.053, 7.146], [5.892, 7.155, 7.381], [0.44, 4.352, 2.924], [2.506, 8.408, 1.806], [4.692, 7.912, 6.361], [1.531, 2.064, 9.203], [9.957, 3.258, 10.571], [7.589, 9.028, 8.706], [0.061, 1.452, 8.419], [3.549, 10.384, 5.771], [10.161, 9.96, 6.167], [7.823, 4.76, 9.127], [0.858, 10.402, 7.202], [10.365, 8.66, 10.238], [9.715, 4.183, 4.065], [9.742, 7.024, 3.027], [4.136, 5.488, 6.191], [3.382, 6.903, 10.431], [9.662, 7.703, 7.215], [1.581, 3.822, 8.959], [8.357, 10.581, 8.402], [7.285, 9.878, 7.149], [9.037, 5.945, 4.298], [9.319, 2.224, 9.292], [0.711, 7.165, 3.832], [0.128, 4.376, 8.11], [8.17, 1.717, 3.839], [6.237, 6.615, 4.53], [6.092, 4.855, 9.751], [1.361, 5.526, 3.888], [10.019, 10.532, 7.854], [0.64, 4.173, 4.631], [8.029, 1.187, 9.446], [6.972, 6.622, 6.171], [0.089, 1.73, 10.192], [0.241, 4.564, 9.877]], "C": [[3.272, 9.238, 2.851], [9.645, 8.432, 5.777], [7.567, 5.842, 4.97], [3.761, 0.225, 7.369], [8.604, 7.806, 8.327], [8.625, 3.068, 4.444], [6.289, 10.463, 3.281], [4.434, 4.036, 6.869], [1.208, 6.363, 1.058], [6.536, 4.519, 8.335], [5.724, 7.368, 3.25], [6.62, 1.151, 4.0], [4.924, 5.105, 1.86], [7.198, 6.104, 9.967], [2.398, 7.093, 1.021], [5.341, 6.566, 5.869], [2.864, 7.467, 9.023], [4.622, 9.201, 5.508], [6.901, 1.218, 10.483], [6.729, 2.723, 6.32], [0.477, 5.995, 10.489]], "H": [[3.083, 10.302, 2.663], [6.016, 0.639, 10.226], [9.193, 7.796, 2.309], [3.211, 8.502, 8.943], [6.503, 7.444, 2.484], [9.368, 3.327, 0.922], [5.964, 4.755, 1.847], [2.507, 1.405, 9.329], [4.531, 7.35, 0.01], [6.213, 10.653, 2.205], [7.214, 9.874, 3.365], [7.091, 6.423, 0.334], [3.284, 0.402, 4.842], [6.631, 2.214, 0.159], [2.588, 4.449, 8.892], [8.739, 5.055, 1.854], [9.267, 9.763, 3.036], [6.803, 8.921, 9.592], [7.393, 0.702, 0.651], [3.786, 3.875, 7.73], [3.616, 1.257, 7.679]], "Si": [[0.513, 0.957, 1.36], [1.555, 3.082, 1.766], [0.711, 0.305, 4.825], [1.909, 8.841, 4.23], [3.764, 3.182, 5.375], [4.973, 9.074, 3.668], [8.558, 2.271, 6.282], [1.457, 2.627, 5.635], [5.479, 2.69, 3.736], [2.778, 6.875, 7.19], [0.363, 6.135, 7.113], [4.495, 5.333, 0.115], [7.08, 3.99, 4.868], [3.306, 5.465, 4.212], [5.457, 10.593, 6.613], [0.971, 9.404, 0.809], [3.76, 3.706, 2.549], [9.691, 0.513, 3.148], [1.019, 7.427, 9.255]]}}, "structure_relaxed_by_dft": {"cubic_cell_side_angstrom": 10.673, "positions_angstrom": {"B": [[3.019, 8.694, 5.947], [8.398, 9.303, 6.127], [4.611, 6.154, 2.942], [1.074, 3.187, 10.495], [0.438, 6.068, 2.443], [9.94, 7.293, 4.747], [0.979, 2.792, 7.63], [10.009, 7.009, 10.39], [9.505, 5.254, 2.703], [8.685, 0.237, 6.711], [5.93, 3.664, 7.168], [7.416, 8.201, 7.3], [9.872, 2.92, 7.714], [6.406, 6.085, 8.498], [9.419, 4.04, 9.057], [8.619, 6.804, 9.483], [10.67, 5.737, 5.164], [6.136, 1.451, 5.482], [9.471, 9.301, 9.045], [2.511, 10.043, 7.079], [6.055, 7.175, 7.31], [0.4, 4.349, 2.919], [2.408, 8.464, 1.865], [4.737, 7.893, 6.333], [1.537, 2.059, 9.209], [9.964, 3.298, 10.545], [7.706, 9.086, 8.857], [0.073, 1.472, 8.412], [3.599, 10.362, 5.716], [10.096, 9.94, 6.135], [7.877, 4.731, 9.119], [0.845, 10.467, 7.064], [10.356, 8.721, 10.382], [9.705, 4.133, 4.072], [9.685, 6.994, 3.024], [4.063, 5.521, 6.199], [3.419, 6.939, 10.379], [9.727, 7.663, 7.242], [1.622, 3.819, 8.958], [8.392, 10.628, 8.477], [7.27, 9.924, 7.271], [9.011, 5.916, 4.287], [9.315, 2.266, 9.272], [0.656, 7.2, 3.798], [0.185, 4.395, 8.079], [8.149, 1.661, 3.824], [6.217, 6.553, 4.486], [6.121, 4.915, 9.733], [1.313, 5.531, 3.891], [10.048, 10.528, 7.857], [0.602, 4.176, 4.658], [7.993, 1.28, 9.427], [6.858, 6.318, 6.111], [0.068, 1.755, 10.198], [0.277, 4.578, 9.837]], "C": [[3.304, 9.249, 2.834], [9.605, 8.421, 5.816], [7.532, 5.774, 4.882], [3.744, 0.227, 7.306], [8.639, 7.834, 8.333], [8.614, 3.012, 4.428], [6.364, 10.353, 3.298], [4.437, 4.021, 6.797], [1.182, 6.322, 1.092], [6.569, 4.521, 8.298], [5.687, 7.276, 3.218], [6.645, 1.083, 3.966], [4.842, 5.044, 1.854], [7.229, 6.054, 9.933], [2.315, 7.174, 0.97], [5.32, 6.56, 5.865], [2.887, 7.54, 8.965], [4.666, 9.181, 5.485], [6.778, 1.412, 10.393], [6.734, 2.684, 6.339], [0.485, 5.977, 10.483]], "H": [[3.132, 10.329, 2.7], [5.887, 0.814, 10.169], [9.113, 7.762, 2.314], [3.287, 8.56, 8.879], [6.457, 7.328, 2.432], [9.362, 3.383, 0.888], [5.898, 4.732, 1.845], [2.509, 1.384, 9.347], [4.532, 7.413, 0.071], [6.42, 10.476, 2.207], [7.258, 9.742, 3.524], [7.199, 6.475, 0.27], [3.363, 0.383, 4.781], [6.482, 2.438, 10.649], [2.644, 4.435, 8.893], [8.684, 5.015, 1.867], [9.3, 9.71, 3.052], [6.922, 8.917, 9.739], [7.202, 0.996, 0.655], [3.803, 3.818, 7.67], [3.594, 1.26, 7.62]], "Si": [[0.449, 1.034, 1.386], [1.531, 3.097, 1.781], [0.753, 0.267, 4.822], [1.901, 8.824, 4.184], [3.774, 3.115, 5.328], [4.989, 9.036, 3.639], [8.587, 2.263, 6.294], [1.48, 2.62, 5.634], [5.432, 2.571, 3.71], [2.733, 6.88, 7.178], [0.412, 6.119, 7.051], [4.468, 5.35, 0.099], [7.029, 3.888, 4.817], [3.235, 5.441, 4.248], [5.484, 10.592, 6.606], [0.826, 9.505, 1.096], [3.707, 3.633, 2.596], [9.676, 0.474, 3.189], [1.307, 7.602, 9.901]]}}, "run_times": ["melt and quenches on learned NEPs in LAMMPS, and an anneal on PET-MAD-S 1.6, 6 runs (112 to 116 atoms): 5,929 to 6,456 s each on 4 vCPUs (AMD EPYC).", "r²SCAN+rVV10 relaxation in VASP, 6 runs (112 to 116 atoms): 610 to 1,330 s each on 16 vCPUs (AMD EPYC, Intel Xeon).", "r²SCAN response to a field in VASP, 3 runs (112 to 115 atoms): 837 to 1,378 s each on 16 vCPUs (AMD EPYC, Intel Xeon).", "r²SCAN+rVV10 force constants in VASP, 3 runs (112 to 115 atoms): 604 to 968 s each on 16 vCPUs (AMD EPYC).", "r²SCAN+rVV10 elastic constants in VASP, 5 runs (112 to 116 atoms): 807 to 1,616 s each on 16 vCPUs (AMD EPYC, Intel Xeon).", "HSE06 levels in VASP, 4 runs (112 to 115 atoms): 61 to 101 s each on 16 vCPUs (AMD EPYC, Intel Xeon).", "r²SCAN optical spectrum in VASP, 4 runs (112 to 115 atoms): 247 to 548 s each on 16 vCPUs (AMD EPYC, Intel Xeon).", "r²SCAN response to a field in VASP, with no result: 61 s on 16 vCPUs (AMD EPYC).", "r²SCAN+rVV10 elastic constants in VASP, with no result: 292 s on 16 vCPUs (Intel Xeon)."]}